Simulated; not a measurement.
{"formula": "C7H12Cl3NO4S", "space_group": "P-1", "property": "relaxed structure and formation energy", "method": {"name": "r²SCAN+rVV10", "program": "dft", "known_error": "On molecular and organic crystals with hydrogen in our tests, none with a Hubbard U, it put 14 formation energies 0.1 eV per atom below their measured enthalpies, and made volumes 5% too small, on average. Its competing phases and elements may have used any of our builds. Put on one zero, their energies agreed within 0.13 meV per atom in nine of ten, but about one magnetic run in fifty ended in another state."}, "notes": ["The hull is built from a list of measured and predicted phases of these elements, in the same method. Most of those were relaxed by a learned potential and then loosely by DFT, which in a few left the potential's cell as it was.", "The formation energy leaves out zero-point energy, which matters with so much hydrogen, and in our tests those of compounds rich in N–H bonds lay 0.06 to 0.19 eV per atom below their measured enthalpies.", "The cohesive energy is relative to free atoms, and not to free molecules.", "An organic compound can lie far above the hull and still keep, since its bonds change only over high barriers.", "The groups are judged by their atoms' distances, and leave out bonds to metals.", "A label such as C1 counts that element's sites, in the structure's order.", "The formation energy is relative to graphite, H₂ molecules, O₂ molecules, N₂ molecules, orthorhombic S₈ and Cl₂ molecules.", "Our list of phases has no other structure of this formula, so none was compared.", "In a crystal of molecules, the gap in r²SCAN+rVV10 was typically 35 to 45% narrower than by G₀W₀ in our tests."], "caution": "Some of these results are doubtful; see the notes after them.", "structure": {"cell": {"a": 5.824, "b": 8.838, "c": 12.452, "alpha": 73.73, "beta": 87.72, "gamma": 85.59}, "sites": [["C", "2i", 0.0235, 0.0248, 0.2336], ["C", "2i", 0.1205, 0.0195, 0.6537], ["C", "2i", 0.2013, 0.5118, 0.397], ["C", "2i", 0.2988, 0.3706, 0.359], ["C", "2i", 0.3885, 0.4755, 0.7647], ["C", "2i", 0.4132, 0.4192, 0.2428], ["C", "2i", 0.4939, 0.74, 0.034], ["H", "2i", 0.0084, 0.3032, 0.6509], ["H", "2i", 0.155, 0.2987, 0.3565], ["H", "2i", 0.2432, 0.5401, 0.7155], ["H", "2i", 0.2786, 0.4794, 0.1845], ["H", "2i", 0.3346, 0.6836, 0.0324], ["H", "2i", 0.3564, 0.2191, 0.5159], ["H", "2i", 0.4348, 0.6554, 0.5281], ["H", "2i", 0.4674, 0.8289, 0.0798], ["H", "2i", 0.4535, 0.2028, 0.0519], ["H", "2i", 0.4399, 0.809, 0.5803], ["H", "2i", 0.4385, 0.3734, 0.7331], ["H", "2i", 0.4748, 0.3127, 0.2194], ["O", "2i", 0.0663, 0.6056, 0.3226], ["O", "2i", 0.143, 0.1653, 0.6132], ["O", "2i", 0.2478, 0.5313, 0.4868], ["O", "2i", 0.1944, 0.9108, 0.6154], ["N", "2i", 0.4571, 0.2743, 0.4467], ["S", "2i", 0.2744, 0.4024, 0.9057], ["Cl", "2i", 0.0505, 0.0884, 0.8548], ["Cl", "2i", 0.0171, 0.7722, 0.8378], ["Cl", "2i", 0.3222, 0.9768, 0.2738]], "relaxed_in": "r²SCAN+rVV10", "before_relaxation": {"source": "a measured one from the Crystallography Open Database", "space_group": "P-1", "cell": {"a": 6.136, "b": 8.975, "c": 12.731, "alpha": 70.54, "beta": 85.95, "gamma": 85.08}, "sites": [["C", "2i", 0.0016, 0.0443, 0.2435], ["C", "2i", 0.1631, 0.024, 0.6554], ["C", "2i", 0.1982, 0.5236, 0.3915], ["C", "2i", 0.3027, 0.3866, 0.3565], ["C", "2i", 0.4132, 0.4363, 0.772], ["C", "2i", 0.4164, 0.4441, 0.2399], ["C", "2i", 0.4952, 0.7498, 0.0127], ["H", "2i", 0.0022, 0.3211, 0.6583], ["H", "2i", 0.187, 0.3189, 0.3545], ["H", "2i", 0.302, 0.4845, 0.7181], ["H", "2i", 0.3061, 0.4921, 0.1854], ["H", "2i", 0.3761, 0.6844, 0.0184], ["H", "2i", 0.3834, 0.2555, 0.5088], ["H", "2i", 0.4407, 0.6467, 0.5508], ["H", "2i", 0.4476, 0.8331, 0.0424], ["H", "2i", 0.4575, 0.205, 0.0641], ["H", "2i", 0.4798, 0.7889, 0.5754], ["H", "2i", 0.4835, 0.3458, 0.7545], ["H", "2i", 0.4871, 0.3534, 0.223], ["O", "2i", 0.0542, 0.6068, 0.3208], ["O", "2i", 0.165, 0.1724, 0.6198], ["O", "2i", 0.2463, 0.5486, 0.4748], ["O", "2i", 0.2738, 0.9305, 0.6195], ["N", "2i", 0.457, 0.2921, 0.4436], ["S", "2i", 0.2822, 0.3678, 0.9098], ["Cl", "2i", 0.0244, 0.0459, 0.858], ["Cl", "2i", 0.0406, 0.7488, 0.8189], ["Cl", "2i", 0.2703, 0.9995, 0.296]]}}, "values": {"formation_energy_eV_per_atom": -0.471, "energy_above_hull_meV_per_atom": 217, "cohesive_energy_eV_per_atom": 4.23, "band_gap_eV": 2.87, "gap_is_direct": false, "least_direct_gap_eV": 2.89, "density_g_per_cm3": 1.69, "volume_Å3_per_atom": 10.95, "magnetic_order": "none", "covalent_groups_of_non_metals_per_formula_unit": {"C2Cl3O2": 1, "C5H12NO2S": 1}, "dimensions_of_bonding": 0, "is_polar": false, "nearest_neighbours_Å": {"H–O": 1.02, "H–N": 1.03, "C–H": 1.09, "C–O": 1.22, "C–C": 1.52, "C–Cl": 1.77, "C–S": 1.81}, "neighbours": {"C1": "1 C at 1.57 Å and 3 Cl (2 at 1.77 and 1 at 1.81 Å)", "C2 and C3": "2 O at 1.22 to 1.30 Å (126 to 128° apart) and 1 C at 1.52 to 1.57 Å", "C4": "1 H at 1.10 Å, 1 N at 1.48 Å and 2 C at 1.52 and 1.53 Å", "C5": "2 H at 1.09 and 1.10 Å (107° apart), 1 C at 1.52 Å and 1 S at 1.81 Å (C–C–S 113°)", "C6": "2 H at 1.09 Å (107° apart) and 2 C at 1.52 and 1.53 Å (C–C–C 114°)", "C7": "3 H at 1.09 Å and 1 S at 1.81 Å", "H1": "1 O at 1.02 Å, facing 1 O at 1.57 Å (O–H···O 175°)", "H2, H3, H4, H5, H8, H9, H11 and H12": "1 C at 1.09 to 1.10 Å", "H6 and H10": "1 N at 1.03 to 1.05 Å, facing 1 O at 1.70 to 1.74 Å (N–H···O 160 to 166°)", "H7": "1 N at 1.03 Å, facing 1 O at 1.79 Å (N–H···O 179°)", "O1": "1 H at 1.02 Å and 1 C at 1.30 Å", "O2, O3 and O4": "1 C at 1.22 to 1.26 Å", "N": "3 H (2 at 1.03 and 1 at 1.05 Å) and 1 C at 1.48 Å", "S": "2 C at 1.81 Å (100° apart)", "Cl1, Cl2 and Cl3": "1 C at 1.77 to 1.81 Å"}, "lowest_mixture_of_other_formulas": [{"formula": "(H3O)Cl", "space_group": "R3m", "share_of_atoms": 0.268, "formation_energy_eV_per_atom": -0.969, "structure_is_from": "the Materials Project"}, {"formula": "C", "share_of_atoms": 0.232}, {"formula": "NH4Cl", "space_group": "P-43m", "share_of_atoms": 0.214, "formation_energy_eV_per_atom": -0.706, "structure_is_from": "the Materials Project"}, {"formula": "(H3O)Cl·2H2O", "space_group": "Cc", "share_of_atoms": 0.196, "formation_energy_eV_per_atom": -1.036, "structure_is_from": "the Materials Project"}, {"formula": "CO2", "space_group": "Pa-3", "share_of_atoms": 0.054, "formation_energy_eV_per_atom": -1.384, "structure_is_from": "the Materials Project"}, {"formula": "S", "share_of_atoms": 0.036}], "energy_above_that_mixture_meV_per_atom": 217}, "measured": ["Measured at 123 K: a = 6.136 Å, b = 8.975 Å, c = 12.731 Å, α = 70.54°, β = 85.95° and γ = 85.08° (Acta Crystallographica E, 2003; COD 2201873). The relaxed volume is 6.8% smaller. In the measured cell, the relaxed fractional coordinates put the farthest atom 0.58 Å from its measured place."], "notes_on_the_results": {"notes": ["DFT reaches this structure both by itself and after a learned potential has taken the relaxation's first steps. No distortion of lower symmetry was looked for, except any that an order of spins or orbitals brings, so the crystal may be unstable against one.", "The crystal's relaxation moved far from the starting structure.", "Its volume ends 7% smaller than in the measured structure from which it began. The calculation leaves out thermal and zero-point expansion.", "The strongest bonds, judged by their lengths, form separate C₅H₁₂O₂NS and C₂O₂Cl₃ groups, and the shortest contact between those is H–O at 1.57 Å. Between atoms other than H it is O–O at 2.58 Å.", "No moments survive from a start with parallel spins.", "The band gap is indirect, from the zone-boundary point k = (0.5, 0, 0) to the zone-boundary point k = (0.5, 0.5, 0.5). The least direct gap lies at the zone-boundary point k = (0.5, 0, 0.5). Here k is in the reciprocal axes of the conventional cell."]}, "run_times": {"relaxation_and_ground_state": ["The learned potential PET-MAD, first guess at the structure, which DFT may not use (56 atoms): 41 s on 4 vCPUs (Intel Xeon).", "r²SCAN+rVV10 single point, 2 runs (56 atoms, 18 k-points, spin-polarised): 15 to 16 s each on 16 vCPUs.", "r²SCAN+rVV10 relaxation, 4 runs (56 atoms): from 15 s (24 k-points, 2 steps) to 51 s (80 k-points, 2 steps) on 16 vCPUs, summing to 2.4 min.", "r²SCAN+rVV10 single point with band energies, 2 runs (56 atoms, 24 k-points): 16 s (bands at 36 k-points) and 27 s (bands at 82 k-points) on 16 vCPUs (AMD EPYC).", "Together these used 61 vCPU-minutes."]}}